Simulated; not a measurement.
{"formula": "La4YCu5", "space_group": "P4/mmm", "property": "Bader charges", "method": {"name": "r²SCAN, with Bader's analysis of the density", "program": "our DFT code", "known_error": "In our tests on over 100 crystals, our DFT code's and VASP's mean charges of an element differed by 0.01 e in the median, and by about 0.3 e at most, in perchlorates, where our DFT code's match a calculation with all the electrons."}, "notes": ["Sites are numbered by element in the order of the structure's list, and are given only where an element's atoms differ by 0.05 e or more.", "A Bader charge is not an oxidation state: in a salt it's usually smaller, and in an alloy it also counts how the atoms share the space.", "Our own script averages the atoms' charges, and gives any maximum of the density on a bond between two like atoms of a non-metal or metalloid to those atoms.", "Electrons between the atoms, as in an electride, count as an atom's unless the density has a maximum there."], "structure": {"cell": {"a": 3.599, "c": 18.157}, "sites": [["La", "2g", 0, 0, 0.1945], ["La", "2g", 0, 0, 0.3984], ["Y", "1a", 0, 0, 0], ["Cu", "1d", 0.5, 0.5, 0.5], ["Cu", "2h", 0.5, 0.5, 0.0854], ["Cu", "2h", 0.5, 0.5, 0.2969]], "relaxed_in": "r²SCAN", "starting_structure": "a calculated one from the Alexandria database"}, "values": {"mean_charges_e": {"La": 1.19, "Y": 1.52, "Cu": -1.26}, "charges_of_unlike_sites_e": {"Cu1": -1.2, "Cu2": -1.33, "Cu3": -1.21}, "mean_basin_volumes_Å3": {"La": 24.1, "Y": 16.8, "Cu": 24.4}}, "ground_state": {"method": "r²SCAN", "program": "our DFT code", "energy_above_hull_meV_per_atom": 49, "magnetic_order": "none"}, "run_times": {"this_property": ["Our DFT code, r²SCAN single point with Bader charges (10 atoms, 392 k-points): 26 s on 4 vCPUs (AMD EPYC)."]}}